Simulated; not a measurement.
{"formula": "MgCr5S8", "space_group": "I-4m2", "property": "piezoelectric response", "method": {"name": "r²SCAN+U (U = 1 eV on Cr), from the Berry phases and stresses of strained cells, the Born charges and the vibrations at Γ, at 0 K, with those charges from Berry phases, and with the electronic permittivity in HSE06, in its magnetic order", "program": "dft", "known_error": "In our tests of r²SCAN on three crystals like wurtzite, d₃₃ was 2 to 20% from the measured one, and a soft crystal's coefficients, or those whose electrons' and atoms' parts largely cancel, can be much further off; none of those tests was on a magnet or was in r²SCAN+U."}, "notes": ["Perturbation theory here doesn't take r²SCAN with spin, so the electronic permittivity, on which k² and g rest in part, is HSE06's. In our tests HSE06's electronic permittivity was 5% below the measured one in MnO, and 7 to 25% below PBEsol+U's in four oxides.", "The coefficients are the independent ones of one domain, in Voigt's notation, with x along a and y in the plane of a and b. e is for a held strain, and d for a free crystal. Both change sign in the inverted crystal.", "The remaining notes are on the crystal's structure and ground state.", "r²SCAN can choose the wrong magnetic order, or give one to a crystal that really has none."], "caution": "The crystal's structure or ground state is in some doubt; see the notes after the results.", "structure": {"cell": {"a": 7.321, "c": 9.638}, "sites": [["Mg", "2a", 0, 0, 0], ["Cr", "2c", 0, 0.5, 0.25], ["Cr", "8i", 0.2509, 0, 0.3752], ["S", "8i", 0.2178, 0, 0.6279], ["S", "8i", 0.2825, 0, 0.1286]], "relaxed_in": "r²SCAN", "starting_structure": "a calculated one from the Alexandria database"}, "values": {"largest_longitudinal_e_C_per_m2": 0.13, "largest_longitudinal_d_pC_per_N": 1.5, "largest_shear_d_pC_per_N": 5.9, "size_of_hydrostatic_d_pC_per_N": 0.0, "largest_longitudinal_g_mV_m_per_N": 15.6, "largest_thickness_coupling_k2_percent": 0.1, "largest_shear_thickness_coupling_k2_percent": 1.7, "largest_clamped_film_e31f_C_per_m2": 0.26, "largest_harvesting_figure_GPa": 0.7, "e_C_per_m2": {"e15": 0.25, "e31": -0.16}, "d_pC_per_N": {"d15": 5.9, "d31": -2.0}, "elastic_constants_GPa": {"C11": 148, "C12": 67.4, "C13": 69.4, "C33": 85.4, "C44": 41.8, "C66": 36.5}}, "ground_state": {"method": "r²SCAN", "program": "dft", "energy_above_hull_meV_per_atom": 19, "magnetic_order": "ferromagnetic"}, "notes_on_the_results": {"notes": ["In r²SCAN the gap is under 0.3 eV, so the crystal was relaxed again in r²SCAN+U, with a U of 1 eV on Cr. These results are for that crystal, and the structure that is given is the one from which it began. The new cell is 1.0% larger, and its gap on the k-mesh is 0.41 eV.", "The longitudinal e is largest in size along (x, y, z) = (0.82, 0.00, 0.58), at +0.13 C/m². Of that, +0.12 comes from the electrons with the atoms held, and +0.01 from the atoms' shifts.", "A plate's most nearly longitudinal thickness vibration has a coupling k² of up to 0.1%, with the plate's normal along (x, y, z) = (0.83, 0.00, 0.55). Along it, the static permittivity with the cell held is 10.6, and the stiffness against stretching is 145 GPa. A shear thickness vibration's k² is up to 1.7%, with the normal along a. Its motion is along (x, y, z) = (0.00, 0.00, 1.00), with an e of 0.25 C/m² in size and a stiffness at zero field of 41.8 GPa. The static permittivity along that normal is 9.7.", "In a film that its substrate holds in the plane, the transverse coefficient e₃₁,f, which is the charge on its faces for a stretch in the plane, is up to 0.26 C/m² in size, with the film's normal along (x, y, z) = (0.60, 0.00, 0.80). With that normal, e₃₁,f is −0.26 C/m² for a stretch along (x, y, z) = (0.80, 0.00, −0.60), against +0.06 for one across that. Of the −0.26, −0.13 comes from the electrons with the atoms held, and −0.13 from the atoms' shifts, to which the vibration at 102 cm⁻¹ (82% Cr and 18% S, by kinetic energy) gives −0.12. The harvesting figure e₃₁,f²/ε is up to 0.70 GPa, with the normal along the lattice's [110], where e₃₁,f is 0.25 C/m² in size and the film's relative permittivity is 9.7.", "In size, the largest longitudinal d is 1.5 pC/N, along (x, y, z) = (0.82, 0.00, 0.58). The largest voltage coefficient g of a plate with electrodes on its faces, which is d over the free crystal's permittivity, both along its normal, is 15.6 mV m/N, along (x, y, z) = (0.84, 0.00, 0.54). The largest shear coefficient of any cut is 5.9 pC/N in size, with the field along a, and the shear in a plane that contains the field. The crystal isn't polar, so an equal pressure on all sides gives no polarisation.", "For comparison, the crystal was relaxed again and calculated wholly in PBEsol, with a U of 2.8 eV on Cr. Against the new cell's, its volume there is 2.2% smaller. Its gap on the k-mesh is then 0.27 eV. That gives a largest longitudinal e of 0.18 C/m² and d of 2.6 pC/N. That relaxation, and any run in PBEsol with phonons or Berry phases, count in this record's times, but not in its values.", "The remaining notes are on the crystal's structure and ground state.", "The crystal's relaxation began in space group F-43m with 14 atoms in the primitive cell, and didn't keep that symmetry.", "The gap depends on the magnetic order: on the k-points of the final runs in r²SCAN, an order with opposed spins at +7.7 meV per Cr has a gap about 0.4 eV wider than the given order's.", "Calculated moments can open a gap as narrow as this crystal's in one that is really a metal, as r²SCAN's do in TaSe₂, though a real gap may also be wider."]}, "run_times": {"this_property": ["r²SCAN+U single point, 7 runs (spin-polarised): from 29 s (14 atoms, 144 k-points) to 1.8 min (28 atoms, 36 k-points) on 4 vCPUs, summing to 7.6 min.", "r²SCAN+U single point, 2 runs (28 atoms, spin-polarised): 26 s (72 k-points) and 38 s (128 k-points) on 16 vCPUs (AMD EPYC).", "r²SCAN+U search for the lowest filling of the orbitals (28 atoms, 4 k-points, spin-polarised, light settings): 37 s on 4 vCPUs (AMD EPYC).", "r²SCAN+U relaxation (28 atoms, 36 k-points, spin-polarised, 7 steps): 50 s on 16 vCPUs (Intel Xeon).", "r²SCAN+U single point with band energies, 3 runs (14 atoms, 144 k-points, spin-polarised): from 10 s (bands at 10 k-points) to 24 s (bands at 61 k-points) on 16 vCPUs, summing to 50 s.", "r²SCAN+U finite-difference Γ-point phonons with their ground state (14 atoms, 144 k-points, spin-polarised): 4.5 min on 16 vCPUs (AMD EPYC).", "r²SCAN+U single point with Berry-phase polarisation, 22 runs (14 atoms, spin-polarised): from 13 s to 1.9 min (both of those: 6×6×6 k-mesh) on 16 vCPUs, summing to 14 min.", "HSE06 single point (14 atoms, 3×3×3 k-mesh, spin-polarised): 47 s on 16 vCPUs (AMD EPYC).", "HSE06 DFPT permittivity and Born charges with their ground state (14 atoms, 3×3×3 k-mesh, further k-points of its own for the field's response, spin-polarised): 5.9 min on 32 vCPUs (Intel Xeon).", "PBEsol+U single point, 8 runs (spin-polarised): from 20 s (28 atoms, 3×3×3 k-mesh) to 54 s (28 atoms, 72 k-points) on 4 vCPUs, summing to 5.1 min.", "PBEsol+U single point (28 atoms, 128 k-points, spin-polarised): 29 s on 16 vCPUs (AMD EPYC).", "PBEsol+U search for the lowest filling of the orbitals (28 atoms, 4 k-points, spin-polarised, light settings): 18 s on 4 vCPUs (AMD EPYC).", "PBEsol+U relaxation (28 atoms, 36 k-points, spin-polarised, 6 steps): 31 s on 16 vCPUs (AMD EPYC).", "PBEsol+U single point with band energies (14 atoms, 144 k-points, bands at 61 k-points, spin-polarised): 20 s on 16 vCPUs (AMD EPYC).", "PBEsol+U single point with band energies (14 atoms, 144 k-points, bands at 13 k-points, spin-polarised): 28 s on 4 vCPUs (AMD EPYC).", "PBEsol+U DFPT Γ-point phonons, permittivity and Born charges with their ground state (14 atoms, 144 k-points, further k-points of its own for the field's response, spin-polarised): 1.9 min on 16 vCPUs (AMD EPYC).", "PBEsol+U single point with Berry-phase polarisation (14 atoms, 7×7×7 k-mesh, spin-polarised): 34 s on 4 vCPUs (AMD EPYC).", "PBEsol+U single point with Berry-phase polarisation, 4 runs (14 atoms, 7×7×7 k-mesh, spin-polarised): 22 to 33 s each on 16 vCPUs (AMD EPYC), summing to 1.9 min.", "Together these used 11 vCPU-hours."]}}